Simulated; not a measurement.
{"property": "capture of carriers at a defect's level", "host": "monoclinic HfO₂", "formula": "HfO2", "space_group": "P2_1/c", "defect": "Ba on a site of Hf next to Ba on a site of Hf", "symbol": "Ba_Hf–Ba_Hf", "level": "(0/-1)", "series": ["Capture at the levels of Ba_Hf–Ba_Hf in monoclinic HfO₂", "Capture at the (0/-1) level of Ba_Hf in monoclinic HfO₂, alone and with a neighbouring defect"], "method": "Every value is calculated by DFT, and not measured, in our plane-wave PAW DFT code. Each is under its method's name: the screened hybrid HSE06; DD-r²SCAN, which is r²SCAN with a share of 1/ε∞ = 0.22 of unscreened exact exchange; the middle-range hybrid HISS; or plain r²SCAN, whose gap is too narrow. The cell has 144 sites, on r²SCAN's lattice, with one mean-value k-point and smooth cutoffs centred on 510 eV (HSE06 and HISS) and 540 eV (DD-r²SCAN and r²SCAN). Each charge's start came from a search of many sites, shapes and spins in r²SCAN and HSE06, on an earlier build. HSE06 relaxed those starts. To find two states that a downhill path joins, one charge's structure is then given the other charge and relaxed. Each method relaxed both states at those spins, and followed each along the line through the minima, with closed shells kept unpolarised. Lower electronic states were searched for at both minima's structures, and not at the other points. The points take a looser SCF tolerance than the default, which moved a test's energy by under 0.2 meV. Where the carrier leaves its orbital on the defect, the difference of the two curves is extended as a straight line. Levels have Kumagai and Oba's correction (Phys. Rev. B 89, 195205), and count from that method's own band edges. The ions beyond the cell are added, as a second vibration that a point charge displaces, to the relaxation energies, Huang–Rhys factors, light, barriers and cross-sections. Cross-sections follow Alkauskas, Yan and Van de Walle (Phys. Rev. B 90, 075202), on each method's anharmonic curves. All take HSE06's electron–phonon coupling with the bands within 26 meV of the edge, uncorrected for the cell's charge, and a point charge's Sommerfeld factor at HSE06's harmonic mean mass. That analysis is by our own code. There is no spin–orbit coupling, dispersion term, vibrational entropy or narrowing of the gap by vibrations.", "lab_check": {"result": "This kind missed most of the marks that were set before it was compared with measurements. Only its levels passed. The figures are HSE06's, mostly for Si, Ge and GaN, and no gate oxide or silicon nitride was checked.", "levels": "Passed in HSE06 and DD-r²SCAN, and missed in the other two. 55 of 57 were found, and missed by 0.13 eV on average (10% of the gap), and by up to 0.67. DD-r²SCAN's missed by 0.13, HISS's by 0.18 and r²SCAN's by 0.28. Differences within a host missed by 0.14 eV, which is 90% of their mean size, though those over 0.2 eV had the right sign in 93% of pairs. The only three in oxides (Ga₂O₃ and ZnO) were all about 0.4 eV too shallow (34 to 71% of their depth). HSE06's gaps of GaN and AlN are 8% too narrow, and the other hybrids' 5 to 16% too wide. Oxides' gaps may be further off.", "relaxation_energies": "Missed. 20 were too large by 0.17 eV on average (53% of the measured mean), as an offset and not a factor, and the other hybrids' were larger still. In GaN about 0.07 eV of that comes from how the measured ones are defined. Changes within a host were good to 28%, and those over 0.1 eV had the right sign in 96% of pairs. Ten phonon energies were 37% too low, largely as they leave out the ions beyond the cell.", "light": "Missed. All 16 energies were too low, by 0.45 eV on average (17%; DD-r²SCAN's missed by 12% and HISS's by 11%) and by up to 1.3 in ZnO, though changes over 0.2 eV within a host all had the right sign. Ten widths in GaN were within 11% on average, but their order was unreliable.", "cross_sections": "Missed badly. 30 of 44 got a value. The 16 that release under three times their relaxation energy were off by a median factor of 10, and by up to 10⁵. The other 14 were off by a median factor of about 6,000, and by up to 10¹⁰ or more, nearly all too low, as were all 7 at attractive centres.", "barriers": "Missed. The cross-sections' own had a value for only 11, which missed by 0.02 eV on average, or as much as their size. Of the 16 classical barriers on the curves, 8 were under 0.1 eV, and the rest were 0.12 to 2.3 eV. So a high barrier or a small cross-section here doesn't show that the real capture is slow."}, "known_error": "A random sample, of 69 levels of 25 defects, was repeated in HSE06 in a cell about twice as large, at one k-point. In gaps over 2 eV the levels moved by 0.3% of the gap on average, the relaxation energies by 1.5% of their mean and the barriers by 5% of theirs. In narrower gaps those were 1.3%, 7% and 27%, the last mostly in a few cases. Cross-sections typically moved under twofold, but at worst by over 10⁵ (in Ge). By the later, fuller set of those repeats, about one in nine distances between the minima, and one in seven Huang–Rhys factors, moved by 10% or more. Searching 26 crossings in all coordinates changed their barriers by about 20% of their mean, and lowered 5 by over 0.1 eV. In a small cell, VASP's HSE06 repeated 172 sums of the two relaxation energies to 0.3% of their mean in the wider gaps, and to 0.5% in the narrower. In one more it ended in another electronic state, and was 55% higher. A barrier that rests on an extended curve is rough. Searching 61 defects again, with three times the random moves, found a lower state at 7 of their 183 stable charges (4%).", "definitions": "Q is the mass-weighted distance along the straight line from the higher charge's minimum (x = 0) to the lower's (x = 1). A charge's relaxation energy is its energy at the other's structure above its own minimum. Its phonon energy is from the cell's curvature along Q about that minimum, and its Huang–Rhys factor counts the phonons in its relaxation. A barrier on the curves is the least classical energy at which the two states meet, with the carrier at its band's edge. Tunnelling or a crossing off the line can make a real activation energy far lower, and a repulsive centre's field adds to it. Marcus's is (released − λ)²/4λ, for the mean relaxation energy λ, where the two are within twofold. A capture is inverted if it releases more than the final charge's relaxation energy. Light's energies are vertical ones, between the level and that band's edge. They're given where they lie in the gap and both charges keep the carrier on the defect, and don't show that it glows. A width is at half height, for a Gaussian. It takes one vibration along the line for all those in the cell, and so is narrower than they would give wherever soft and stiff ones both take part. A cross-section is for direct capture by many phonons alone, into one final structure, and is the coefficient over √(3kT/m), with the density-of-states mass. It leaves out capture through excited or hydrogen-like states, other vibrations, Auger capture and light, so a real one can be far larger. The carrier is taken to be in its band, though many oxides trap holes by themselves. A host's atom between the sites, with an empty site beside it, has sometimes just swung aside by about 1 Å, with its bonds whole. A small v is a vacancy.", "notes_with_values_in_HSE06_unless_they_name_another_method": ["In this host HSE06 traps a hole with no defect, about 0.11 eV from its band's edge. So a defect binds one only by as much as its level is deeper than that.", "Some of these results are doubtful; see the notes after them."], "band_gap_eV": {"HSE06": 5.72, "DD-r²SCAN": 6.58, "HISS": 6.58, "r²SCAN": 4.59}, "level_above_valence_band_eV": {"HSE06": 2.32, "DD-r²SCAN": 2.62, "HISS": 2.95, "r²SCAN": 1.33}, "distance_between_the_minima_u½Å": {"HSE06": 6.17, "DD-r²SCAN": 6.19, "HISS": 6.24, "r²SCAN": 6.24}, "longest_move_of_an_atom_Å": {"HSE06": 0.72, "DD-r²SCAN": 0.73, "HISS": 0.75, "r²SCAN": 0.71}, "part_of_each_relaxation_energy_from_ions_beyond_the_cell_eV": 0.28, "states": [{"charge": 0, "net_spin_μB": 0, "structure_in_HSE06": "One O lies between the sites, with 1 O at 1.43 Å, 2 Hf at 2.04 to 2.66 Å and 2 Ba at 2.56 to 2.66 Å. One O lies between the sites, with 1 O at 1.43 Å, 2 Hf at 2.04 to 2.66 Å and 2 Ba at 2.56 to 2.66 Å. One Ba lies 0.85 Å from a 7-fold site of Hf, with 10 O at 2.31 to 3.27 Å. One Ba lies 0.85 Å from a 7-fold site of Hf, with 10 O at 2.31 to 3.27 Å. A 3-fold site of O is empty, 3.23 Å from the O, 1.30 Å from the O and 2.48 Å from the Ba. A 3-fold site of O is empty, 1.30 Å from the O, 3.23 Å from the O and 1.39 Å from the Ba. The two empty sites are 2.57 Å apart.", "relaxation_energy_eV": {"HSE06": 2.69, "DD-r²SCAN": 2.83, "HISS": 3.31, "r²SCAN": 1.8}, "phonon_energy_meV": {"HSE06": 31, "DD-r²SCAN": 31, "HISS": 32, "r²SCAN": 29}, "Huang_Rhys_factor": {"HSE06": 82.0, "DD-r²SCAN": 86.0, "HISS": 98.0, "r²SCAN": 56.0}}, {"charge": -1, "net_spin_μB": 1, "structure_in_HSE06": "One O lies between the sites, with 2 Hf at 2.02 to 2.34 Å, 3 O at 2.02 to 2.55 Å and 2 Ba at 2.43 to 2.55 Å. One O lies between the sites, with 1 O at 1.43 Å, 2 Hf at 2.03 to 2.62 Å and 2 Ba at 2.52 to 2.70 Å. One Ba lies 0.70 Å from a 7-fold site of Hf, with 10 O at 2.30 to 3.30 Å. One Ba lies 0.74 Å from a 7-fold site of Hf, with 9 O at 2.33 to 3.29 Å. A 3-fold site of O is empty, 3.09 Å from the O, 1.31 Å from the O and 2.48 Å from the Ba. A 3-fold site of O is empty, 1.11 Å from the O, 3.26 Å from the O and 1.55 Å from the Ba. The two empty sites are 2.57 Å apart.", "relaxation_is_a_rough_one_from_an_extended_curve_in": "HSE06 and HISS", "relaxation_energy_eV": {"HSE06": 4.09, "DD-r²SCAN": 4.01, "HISS": 4.44, "r²SCAN": 3.42}, "phonon_energy_meV": {"HSE06": 29, "DD-r²SCAN": 29, "HISS": 29, "r²SCAN": 27}, "Huang_Rhys_factor": {"HSE06": 140.0, "DD-r²SCAN": 130.0, "HISS": 150.0, "r²SCAN": 120.0}}], "electron_capture": {"reaction": "Ba_Hf–Ba_Hf(0) + e⁻ → Ba_Hf–Ba_Hf(-1)", "centre": "neutral", "energy_released_eV": {"HSE06": 3.4, "DD-r²SCAN": 3.96, "HISS": 3.63, "r²SCAN": 3.25}, "barrier_rests_on_an_extended_curve_in": "HSE06, DD-r²SCAN, HISS and r²SCAN", "barrier_on_the_curves_eV": {"HSE06": 0.04, "DD-r²SCAN": 0.01, "HISS": 0.06, "r²SCAN": 0.02}, "Marcus's_barrier_eV": {"HSE06": 0.0, "DD-r²SCAN": 0.02, "HISS": 0.0, "r²SCAN": 0.04}, "no_cross_section": "No usable electron–phonon coupling was obtained."}, "hole_capture": {"reaction": "Ba_Hf–Ba_Hf(-1) + h⁺ → Ba_Hf–Ba_Hf(0)", "centre": "attractive", "energy_released_eV": {"HSE06": 2.32, "DD-r²SCAN": 2.62, "HISS": 2.95, "r²SCAN": 1.33}, "barrier_on_the_curves_eV": {"HSE06": 0.04, "DD-r²SCAN": 0.01, "HISS": 0.02}, "Marcus's_barrier_eV": {"HSE06": 0.09, "DD-r²SCAN": 0.05, "HISS": 0.06, "r²SCAN": 0.16}, "no_cross_section": "No usable electron–phonon coupling was obtained."}, "agreement_between_methods": {"the_level_lies": {"in the gap's lower half": "HSE06, DD-r²SCAN, HISS and r²SCAN"}, "the_lower_barrier_on_the_curves_is": {"neither, within 0.05 eV or both too high": "HSE06, DD-r²SCAN and HISS", "the electron's": "r²SCAN"}, "the_electron's_capture_is": {"not inverted": "HSE06, DD-r²SCAN, HISS and r²SCAN"}, "the_hole's_capture_is": {"not inverted": "HSE06, DD-r²SCAN, HISS and r²SCAN"}, "range_of_λ_among_the_hybrids_as_percent_of_its_mean": 14}, "atoms_in_HSE06": {"orbital_that_takes_the_carrier": "By Löwdin's projections at x = 0.5 and one k-point, which can make like atoms differ, it has 43% on O3 (mostly p) and 42% on O1 (mostly p), and 2% on the half of the atoms that is furthest from the defect.", "bonds_and_near_distances_that_change_most_Å_from_0_to_-1": ["O1–O3 1.430 → 2.017", "Hf1–O3 2.704 → 2.266", "O1–Hf3 2.656 → 2.338", "O1–Ba1 2.655 → 2.428", "O3–Ba2 3.105 → 3.294", "O4–Ba1 3.105 → 2.923"], "columns": "atom | place at x = 0, in Å from the defect's middle | move to x = 1, in Å | moments at x = 0 and 1, in μB | Bader charges likewise", "nearest_atoms": ["O1 | 1.71 -1.14 -0.44 | -0.14 0.50 -0.49 | 0.00 0.51 | -0.77 -1.04", "Ba1 | -0.60 -0.24 -1.41 | -0.17 0.04 -0.01 | 0.00 0.04 | 1.57 1.55", "Ba2 | 0.60 0.24 1.41 | 0.08 -0.02 -0.11 | 0.00 0.00 | 1.57 1.57", "O2 | -1.71 1.14 0.44 | -0.03 -0.01 0.05 | 0.00 0.00 | -0.77 -0.77", "O3 | 3.01 -1.25 0.14 | 0.12 -0.28 -0.17 | 0.00 0.40 | -0.72 -1.11", "O4 | -3.01 1.25 -0.14 | 0.01 -0.03 -0.03 | 0.00 0.00 | -0.72 -0.72", "Hf1 | 1.75 -2.68 -1.78 | 0.10 0.17 0.16 | 0.00 -0.01 | 2.72 2.73", "Hf2 | -1.75 2.68 1.78 | 0.02 0.00 0.02 | 0.00 0.00 | 2.72 2.72", "O5 | -2.08 -1.45 -2.72 | -0.04 -0.03 -0.04 | 0.00 0.00 | -1.38 -1.38", "O6 | 2.08 1.45 2.72 | 0.00 0.00 -0.01 | 0.00 0.00 | -1.38 -1.38", "O7 | 0.02 -2.00 1.79 | 0.01 0.00 -0.04 | 0.00 0.00 | -1.34 -1.36", "O8 | -0.02 2.00 -1.79 | -0.01 0.02 0.01 | 0.00 0.00 | -1.34 -1.35", "O9 | 3.25 -1.32 -2.59 | 0.09 0.02 -0.07 | 0.00 0.00 | -1.41 -1.40", "O10 | -3.25 1.32 2.59 | 0.00 0.00 0.01 | 0.00 0.00 | -1.41 -1.42", "Hf3 | 3.84 0.29 -1.12 | -0.10 -0.08 0.05 | 0.00 0.00 | 2.77 2.79", "Hf4 | 3.40 -2.80 1.60 | 0.02 0.00 -0.02 | 0.00 0.03 | 2.78 2.77"]}, "curves_in_HSE06": {"columns": "x | Q in u½Å | the cell's energy in eV above its own minimum, of Ba_Hf–Ba_Hf(0) | of Ba_Hf–Ba_Hf(-1). Brackets mark a point that the curve leaves out, as one charge's electrons are changing their state there or before it, and a dash one that wasn't obtained.", "points": ["-0.83 | -5.10 | 2.463 | –", "-0.57 | -3.49 | 1.347 | –", "-0.36 | -2.24 | 0.592 | –", "-0.19 | -1.15 | 0.157 | (3.667)", "0.00 | 0.00 | 0.000 | (3.483)", "0.17 | 1.03 | 0.116 | 2.772", "0.33 | 2.05 | 0.432 | 1.836", "0.50 | 3.08 | 0.891 | 1.027", "0.67 | 4.11 | 1.428 | 0.447", "0.83 | 5.14 | 1.959 | 0.108", "1.00 | 6.17 | 2.410 | 0.000", "1.19 | 7.32 | 2.831 | 0.128", "1.41 | 8.69 | (3.307) | 0.576", "1.66 | 10.21 | – | 1.333", "1.98 | 12.18 | – | 2.774"]}, "host_crystal": {"primitive_cell_Å": ["5.1136 0.0000 -0.0068", "0.0000 5.1816 0.0000", "-0.8647 0.0000 5.2237"], "supercell_matrix": [[-1, 2, -1], [1, 2, 1], [2, -1, -1]], "nearest_image_Å": 12.4, "means_over_directions_in_r²SCAN": {"optical_permittivity": 4.55, "static_permittivity": 17.6, "mean_longitudinal_optical_phonon_meV": 83}, "masses_of_one_band_and_valley_in_HSE06": {"electron": {"density_of_states": 1.6, "harmonic_mean": 1.3}, "hole": {"density_of_states": 3.1, "harmonic_mean": 2.7}}}, "notes_on_the_results": {"notes_with_values_in_HSE06_unless_they_name_another_method": ["At the other charge's structure Ba_Hf–Ba_Hf(0) has a lower electronic state than the one whose values are given: by 0.37 eV in HSE06 (net spin 0 μB), 0.49 eV in DD-r²SCAN (net spin 0 μB), 0.48 eV in HISS (net spin 0 μB) and 0.31 eV in r²SCAN (net spin 2 μB).", "Ba_Hf–Ba_Hf(-1) is never the lowest charge if another defect of the same atoms counts at -2 (a negative U), by at least 0.41 eV: 0 and -2 are equal at 1.91 eV from the valence band's edge.", "In HSE06, DD-r²SCAN, HISS and r²SCAN an atom moves by over 0.6 Å, so one straight vibration describes the change only roughly.", "In DD-r²SCAN and r²SCAN the carrier changes its orbital on the defect between the minima. The curves keep to one orbital, so barriers beyond that change are less sure."]}, "run_times": ["HSE06 relaxation and search for lower electronic states in our DFT code, 3 runs (144 atoms): 34 to 48 s each on one H100.", "HSE06 in our DFT code: both charges' relaxations, the points of both curves, and the searches for lower electronic states (144 atoms): 338 s on one H100.", "HSE06 relaxation of the perfect supercell, and band edges in the primitive cell, in our DFT code (144 atoms): 19 s on one H200.", "HSE06 electron–phonon couplings with the band edges in our DFT code (144 atoms): 70 s on one H100.", "DD-r²SCAN in our DFT code: both charges' relaxations, the points of both curves, and the searches for lower electronic states (144 atoms): 580 s on one H100.", "DD-r²SCAN relaxation of the perfect supercell, and band edges in the primitive cell, in our DFT code (144 atoms): 17 s on one H200.", "HISS in our DFT code: both charges' relaxations, the points of both curves, and the searches for lower electronic states (144 atoms): 474 s on one H100.", "HISS relaxation of the perfect supercell, and band edges in the primitive cell, in our DFT code (144 atoms): 49 s on one H200.", "r²SCAN in our DFT code: both charges' relaxations, the points of both curves, and the searches for lower electronic states (144 atoms): 1,960 s on 32 vCPUs (AMD EPYC 9755).", "r²SCAN relaxation of the perfect supercell, and band edges in the primitive cell, in our DFT code (144 atoms): 20 s on 32 vCPUs (AMD EPYC)."]}